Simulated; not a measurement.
{"material": "Ce(001) on Hf-ended SrHfO₃(101) (orthorhombic perovskite structure)", "family": "metal films on oxides and halides", "design": {"metal": "Ce(001)", "substrate": "SrHfO3(101):Hf"}, "method": "The DFT code. r²SCAN+rVV10 with PAW at 450 eV, with spin where the film is Fe, Co, Ni or Cr. A film of four planes (six for Ga, Sb and Bi) is strained to share a cell with the ceramic's slab, usually of up to 140 atoms. PET-MAD picks the best of 16 placings, and DFT relaxes the ceramic's upper half and the film's two nearest planes, with the rest of the film rigid. Barriers use the bulk's HSE06 band edges. Each material's crystal, surface energy and band edges were calculated once beforehand, and aren't among a design's timed runs.", "check_against_measurements": {"summary": "The work of adhesion was compared with published wetting, mostly read at second hand (Harding 1970, Ogino 1973, Li 1992, Gladkikh 2015, and others). Nearly all is of liquid drops, whose works were divided by 0.78, the median ratio of the liquids' measured tensions to the calculated surface energies. On 46 pairs, changes were 0.73 J/m² off, against 0.84 for predicting none, but changes of substrate alone were no better than predicting none, and Fe, Co and Ni on silica came out about 1 J/m² too low. So the least change is supported only for a change of metal. A single contact angle, fitted to all pairs, does better, at 0.60. Pairs that reacted in the laboratory were left out, though some are allowed here, such as Ti on MgO. The angle was not scored, and the height and the barrier are unchecked. Three pairs that were found later, on Y₂O₃ and BaTiO₃, were missed by 0.4 to 0.6 J/m², and leave those figures nearly as they are. Only 16 of the listed crystals were compared, so the rest are unchecked, as are films of Sb, Bi and compounds.", "properties": {"work of adhesion": {"bar": "missed, with an error in a change of 0.73 J/m² where at most 0.45 was allowed, and 73% of signs right where 80% were needed", "least_change_taken_as_resolved": "0.8 J/m²"}}, "failed": {"a work of adhesion's change between two substrates": "an error in a change of 0.68 J/m², against a bar of 0.45 and 0.60 for predicting no change"}}, "no_result": "A structure did not settle.", "run_times": ["search of a film's placings with PET-MAD (172 atoms): 377 s on 16 vCPUs (AMD EPYC).", "r²SCAN+rVV10 relaxation of a slab, 14 runs (52 to 172 atoms): 2,885 to 8,050 s each on 16 vCPUs (AMD EPYC, Intel Xeon).", "r²SCAN+rVV10 relaxation of a slab, 2 runs (120 atoms): 119 to 1,181 s each on 16 vCPUs (AMD EPYC)."]}